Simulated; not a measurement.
{"material": "amorphous SiO₂/largely crystalline HfO₂ with an oxide layer of 50% Ca and 50% Ga", "family": "dipole layers between amorphous silica and largely crystalline hafnia", "design": {"dopant": "Ca", "codopant": "Ga", "share": 50}, "added_cations_1e14_per_cm2": {"Ca": 3.63, "Ga": 3.63}, "method": "Learned potentials made this structure. NEP89 quenched the two films, and PET-MAD relaxed them, and then, with every mass set to 25 u, melted the middle of the stack at 5000 K, held it at 3200 K for 4.5 ps, cooled it to 1400 K in 9 ps and then to 100 K, and relaxed it. r²SCAN at 500 eV (PAW, Γ point, dipole correction) then relaxed it for up to 12 steps, towards 0.12 eV/Å. Atoms tagged 0 stayed where the potentials put them, and those tagged 2 moved as one body. The undoped stacks' and crystalline oxides' values were calculated beforehand in the DFT code, with the same PAW files. A threshold shift is the vacuum step of a blank, which is the same stack with a layer of HfO₂, less this stack's.", "check_against_measurements": "This method missed its check: for six elements, differences between mean shifts were 0.32 V off, where 0.25 was allowed and predicting no change gives 0.44. That supports a large change's direction, and not its size. The other quantities are unchecked. No measured shift was compared for Ca. No measured shift was compared for Ga.", "limits": "There is no silicon channel, gate metal or fixed charge, and the layer was put at the interface by hand. The potentials have no explicit long-range electrostatics. PET-MAD's energies favour large dipoles more than r²SCAN's do, so it probably exaggerates differences between layers. The slab's free faces can set its gap. The melt's height is fixed by an assumed volume for each oxide, which the added thickness mostly repeats.", "note": "This is one small glass. Its step scatters from glass to glass by 0.6 to 1.2 V, depending on the layer, so only the mean of many is a prediction. A state's shares are as the DFT code divides it among the atoms, and another division would give other shares.", "zero_of_the_shifts": "The blank only adds HfO₂ to HfO₂, which should shift nothing, yet its vacuum step lies 0.26 ± 0.05 V from that of the stack with no layer, for an unknown cause. So the zero of these shifts is unsure by about that much, and those from the blank were mostly more negative than the measured ones.", "threshold_shift_of_all_cells_V": {"mean": -0.454, "standard_error": 0.081, "cells": 127, "mean_from_the_stack_with_no_layer": -0.193}, "r2SCAN": {"vacuum_step_hafnia_less_silica_eV": -1.193, "slab_gap_eV": 4.044, "highest_filled_state_shares": {"Si": 0.04, "O": 0.94, "Hf": 0.01, "Ga": 0.0, "Ca": 0.01}, "lowest_empty_state_shares": {"Si": 0.0, "O": 0.44, "Hf": 0.51, "Ga": 0.04, "Ca": 0.01}, "threshold_shift_V": -0.351, "largest_force_left_eV_per_angstrom": 0.103, "dopants": {"Ca": {"effective_coordination_number": 4.27, "oxygen_bond_angstrom": 2.301, "share_of_its_oxygens_on_Si": 0.53, "share_of_its_oxygens_on_Hf": 0.59}, "Ga": {"effective_coordination_number": 4.09, "oxygen_bond_angstrom": 1.876, "share_of_its_oxygens_on_Si": 0.41, "share_of_its_oxygens_on_Hf": 0.59}}, "Si_O_Si_bridges": 43, "oxygens_on_one_Si": 10, "O_O_bonds": 0}, "structure_from_the_learned_potentials": {"cell_angstrom": [10.5, 10.5, 29.0], "elements": "Si O Si Si Si O O O O Si O O Si O O O O O Si O O Si O O Si Si O Si O Si O O O O Si O O Si O Si O O O Si Si O Si Si Si O Si O O O Si O O O O O O O O Si O O O O O Si O O Hf O Hf O O O O O O Hf O O O Hf Hf O Hf O O Hf Hf Hf O O Hf O Hf O O Hf Hf Hf O Hf O O O Hf O O Hf Hf Hf O O O O O O Hf O O Hf O O O O O O O O O O Hf O O Hf Hf O O O O O O O Ga Ca O Ga Ca O O O Ga O O O Ca Ga Ca", "tags": "000010011100010000011100110110011101101110000110110000111001101111001000221212122212212122222111211121122122221122122121122111222221111112111111111111111111111111", "positions_angstrom": [[8.664, 9.329, 6.424], [10.185, 8.838, 6.363], [7.684, 6.596, 6.277], [7.259, 2.282, 8.703], [8.886, 8.654, 11.35], [2.057, 10.131, 6.345], [5.978, 1.662, 7.909], [1.562, 5.921, 15.115], [4.782, 7.591, 12.091], [2.788, 2.376, 9.275], [9.453, 3.037, 5.43], [3.985, 9.291, 7.82], [4.941, 5.082, 6.45], [10.245, 0.15, 9.441], [10.035, 4.465, 7.679], [1.264, 8.725, 8.409], [8.048, 9.364, 7.944], [1.68, 3.224, 8.476], [7.469, 8.053, 8.743], [3.596, 9.816, 12.691], [3.614, 7.316, 9.734], [1.981, 9.796, 12.413], [6.226, 5.941, 5.934], [8.746, 0.332, 5.814], [5.259, 4.37, 9.372], [4.108, 6.504, 11.057], [8.416, 2.32, 7.587], [9.274, 0.894, 10.529], [4.152, 3.215, 9.524], [5.539, 1.998, 6.363], [4.389, 0.881, 6.093], [0.938, 6.79, 17.767], [10.248, 8.254, 10.552], [7.889, 1.462, 9.93], [3.386, 0.126, 7.134], [2.239, 2.039, 10.736], [0.47, 4.944, 10.146], [2.026, 5.938, 6.298], [8.844, 10.238, 11.587], [4.927, 9.277, 11.952], [6.76, 3.727, 9.296], [6.88, 1.986, 5.44], [7.811, 8.13, 5.676], [4.512, 8.522, 9.121], [0.859, 4.606, 8.593], [10.132, 2.041, 11.271], [1.14, 2.057, 11.917], [1.22, 8.806, 6.787], [0.021, 6.044, 14.548], [5.23, 5.39, 10.638], [9.922, 4.499, 6.05], [8.8, 5.603, 5.655], [1.813, 5.718, 7.898], [5.887, 7.891, 8.603], [8.272, 7.963, 14.318], [1.322, 3.422, 12.764], [6.209, 9.872, 12.657], [4.932, 5.23, 8.054], [3.539, 5.602, 5.832], [1.871, 9.754, 10.759], [1.376, 0.767, 12.856], [0.9, 5.006, 5.534], [4.873, 9.544, 10.342], [0.687, 9.34, 9.768], [7.778, 8.007, 10.319], [8.564, 7.825, 12.672], [4.967, 3.49, 6.139], [1.839, 7.519, 6.044], [1.362, 8.543, 13.107], [8.409, 1.913, 6.016], [7.998, 6.759, 7.891], [3.024, 1.074, 8.378], [6.226, 5.189, 22.044], [7.338, 3.439, 21.754], [1.943, 1.551, 17.935], [10.059, 10.437, 21.556], [8.984, 5.294, 19.01], [7.668, 1.69, 23.568], [0.034, 5.906, 12.882], [4.86, 1.687, 23.52], [10.058, 3.432, 21.552], [3.562, 10.436, 23.143], [7.119, 4.67, 16.108], [2.09, 10.436, 21.751], [7.339, 10.441, 21.754], [4.248, 9.442, 16.621], [0.974, 1.686, 22.033], [6.108, 4.991, 19.931], [0.976, 8.686, 22.036], [2.418, 8.688, 23.565], [2.417, 1.689, 23.559], [8.814, 3.437, 23.141], [0.976, 5.185, 22.034], [10.255, 3.595, 19.326], [5.842, 1.764, 20.006], [0.477, 1.621, 19.87], [6.227, 8.691, 22.042], [6.568, 6.544, 17.982], [2.728, 6.589, 16.935], [0.268, 0.413, 17.615], [4.81, 10.439, 21.56], [10.314, 6.873, 19.318], [8.15, 3.48, 14.74], [8.813, 10.439, 23.143], [7.67, 5.188, 23.57], [4.558, 3.55, 19.477], [10.112, 1.688, 23.512], [4.86, 5.188, 23.518], [2.088, 6.936, 21.752], [6.224, 1.69, 22.043], [8.866, 8.363, 19.017], [0.919, 3.326, 17.778], [3.562, 6.936, 23.144], [3.56, 3.436, 23.143], [10.019, 10.177, 19.371], [10.057, 6.936, 21.552], [4.86, 8.686, 23.515], [3.905, 7.794, 18.144], [2.417, 5.186, 23.564], [4.913, 0.126, 15.21], [5.943, 8.705, 19.825], [8.816, 6.937, 23.144], [7.67, 8.693, 23.569], [3.136, 10.35, 18.113], [7.304, 4.504, 18.108], [5.64, 3.332, 17.872], [4.809, 6.937, 21.559], [10.112, 5.185, 23.509], [4.809, 3.437, 21.56], [2.089, 3.438, 21.747], [10.112, 8.682, 23.512], [9.654, 7.36, 14.967], [3.692, 5.29, 18.833], [4.35, 5.916, 15.808], [8.325, 0.12, 18.134], [5.023, 6.75, 19.368], [0.844, 5.18, 19.994], [7.338, 6.94, 21.759], [4.606, 0.296, 19.508], [7.092, 8.966, 18.105], [3.308, 1.977, 19.436], [6.015, 8.394, 16.489], [5.702, 10.472, 17.912], [0.768, 8.72, 19.914], [2.891, 5.842, 11.872], [9.546, 2.106, 15.478], [7.07, 6.905, 14.499], [9.169, 1.394, 17.07], [2.995, 7.28, 13.849], [9.802, 4.706, 15.094], [6.567, 0.085, 14.331], [8.528, 5.526, 11.683], [7.984, 9.47, 14.815], [7.977, 3.978, 12.93], [2.781, 2.108, 16.28], [6.09, 6.462, 15.981], [8.642, 2.889, 18.177], [6.882, 1.872, 14.745], [2.864, 8.265, 15.845], [1.065, 3.29, 15.311], [1.246, 5.038, 11.828], [4.986, 2.333, 15.917]]}, "structure_after_r2SCAN": {"cell_angstrom": [10.5, 10.5, 29.0], "elements": "Si O Si Si Si O O O O Si O O Si O O O O O Si O O Si O O Si Si O Si O Si O O O O Si O O Si O Si O O O Si Si O Si Si Si O Si O O O Si O O O O O O O O Si O O O O O Si O O Hf O Hf O O O O O O Hf O O O Hf Hf O Hf O O Hf Hf Hf O O Hf O Hf O O Hf Hf Hf O Hf O O O Hf O O Hf Hf Hf O O O O O O Hf O O Hf O O O O O O O O O O Hf O O Hf Hf O O O O O O O Ga Ca O Ga Ca O O O Ga O O O Ca Ga Ca", "tags": "000010011100010000011100110110011101101110000110110000111001101111001000221212122212212122222111211121122122221122122121122111222221111112111111111111111111111111", "positions_angstrom": [[8.664, 9.329, 6.424], [10.185, 8.838, 6.363], [7.684, 6.596, 6.277], [7.259, 2.282, 8.703], [8.903, 8.606, 11.356], [2.057, 10.131, 6.345], [5.978, 1.662, 7.909], [1.488, 5.53, 15.054], [4.589, 7.549, 12.108], [2.778, 2.373, 9.276], [9.453, 3.037, 5.43], [3.985, 9.291, 7.82], [4.941, 5.082, 6.45], [10.227, 0.114, 9.44], [10.035, 4.465, 7.679], [1.264, 8.725, 8.409], [8.048, 9.364, 7.944], [1.68, 3.224, 8.476], [7.469, 8.053, 8.743], [3.642, 9.986, 12.612], [3.586, 7.313, 9.693], [2.032, 9.792, 12.4], [6.226, 5.941, 5.934], [8.746, 0.332, 5.814], [5.245, 4.366, 9.371], [3.992, 6.466, 11.015], [8.416, 2.32, 7.587], [9.249, 0.854, 10.524], [4.139, 3.215, 9.533], [5.539, 1.998, 6.363], [4.389, 0.881, 6.093], [0.903, 6.283, 17.657], [10.271, 8.229, 10.57], [7.873, 1.436, 9.92], [3.386, 0.126, 7.134], [2.235, 2.003, 10.731], [0.454, 4.919, 10.114], [2.026, 5.938, 6.298], [8.825, 10.196, 11.582], [4.892, 9.215, 11.961], [6.743, 3.718, 9.304], [6.88, 1.986, 5.44], [7.811, 8.13, 5.676], [4.512, 8.522, 9.121], [0.859, 4.606, 8.593], [10.118, 1.996, 11.255], [1.121, 2.005, 11.894], [1.22, 8.806, 6.787], [-0.07, 5.709, 14.574], [5.196, 5.398, 10.645], [9.922, 4.499, 6.05], [8.8, 5.603, 5.655], [1.813, 5.718, 7.898], [5.887, 7.891, 8.603], [8.294, 7.717, 14.336], [1.289, 3.353, 12.761], [6.243, 9.593, 12.694], [4.932, 5.23, 8.054], [3.539, 5.602, 5.832], [1.881, 9.738, 10.751], [1.344, 0.724, 12.852], [0.9, 5.006, 5.534], [4.9, 9.499, 10.357], [0.686, 9.321, 9.775], [7.784, 7.982, 10.325], [8.638, 7.808, 12.712], [4.967, 3.49, 6.139], [1.839, 7.519, 6.044], [1.492, 8.508, 13.099], [8.409, 1.913, 6.016], [7.998, 6.759, 7.891], [3.024, 1.074, 8.378], [6.132, 4.674, 21.915], [7.244, 2.924, 21.624], [1.848, 1.096, 17.805], [9.965, 9.921, 21.427], [8.895, 4.812, 18.881], [7.575, 1.174, 23.438], [-0.136, 5.728, 12.914], [4.766, 1.171, 23.39], [9.964, 2.916, 21.423], [3.468, 9.921, 23.014], [7.026, 4.314, 15.977], [1.996, 9.92, 21.622], [7.246, 9.926, 21.625], [4.183, 9.003, 16.526], [0.881, 1.171, 21.904], [6.035, 4.485, 19.793], [0.882, 8.171, 21.906], [2.324, 8.172, 23.436], [2.323, 1.174, 23.43], [8.72, 2.921, 23.012], [0.882, 4.67, 21.905], [10.134, 3.101, 19.2], [5.747, 1.273, 19.866], [0.39, 1.116, 19.733], [6.133, 8.175, 21.913], [6.512, 6.115, 17.879], [2.713, 6.111, 16.873], [0.188, -0.062, 17.467], [4.716, 9.924, 21.43], [10.251, 6.374, 19.19], [8.109, 3.074, 14.708], [8.72, 9.923, 23.013], [7.577, 4.672, 23.441], [4.484, 3.065, 19.33], [10.018, 1.172, 23.383], [4.767, 4.672, 23.389], [1.994, 6.421, 21.623], [6.13, 1.174, 21.914], [8.81, 7.859, 18.858], [0.812, 2.862, 17.668], [3.469, 6.42, 23.015], [3.466, 2.921, 23.014], [9.943, 9.679, 19.224], [9.963, 6.42, 21.423], [4.766, 8.171, 23.386], [3.853, 7.351, 18.073], [2.323, 4.671, 23.435], [4.829, -0.235, 15.175], [5.925, 8.171, 19.724], [8.722, 6.421, 23.014], [7.576, 8.177, 23.44], [3.05, 9.908, 17.98], [7.208, 4.065, 17.986], [5.556, 2.863, 17.717], [4.715, 6.421, 21.43], [10.018, 4.669, 23.38], [4.715, 2.921, 21.431], [1.995, 2.923, 21.618], [10.018, 8.166, 23.382], [9.614, 7.054, 15.044], [3.641, 4.821, 18.65], [4.304, 5.462, 15.643], [8.253, -0.374, 18.005], [4.978, 6.285, 19.257], [0.745, 4.664, 19.867], [7.244, 6.425, 21.63], [4.511, -0.182, 19.394], [7.035, 8.442, 17.962], [3.218, 1.517, 19.3], [5.932, 7.902, 16.3], [5.628, 9.907, 17.847], [0.685, 8.22, 19.784], [2.777, 5.729, 11.76], [9.526, 1.686, 15.363], [7.132, 6.558, 14.287], [9.082, 0.903, 16.916], [2.836, 6.963, 13.795], [9.704, 4.366, 15.083], [6.516, -0.26, 14.394], [7.963, 5.537, 12.14], [7.927, 9.146, 14.974], [7.824, 3.626, 12.936], [2.675, 1.707, 16.165], [6.044, 6.033, 15.776], [8.536, 2.433, 17.99], [6.822, 1.503, 14.808], [2.811, 7.81, 15.797], [0.99, 2.918, 15.229], [1.086, 4.952, 11.806], [4.823, 2.057, 15.72]]}, "run_times": ["melt and quench of 2 cells with the learned potential PET-MAD, 64 runs (162 atoms): 1,924 to 5,153 s each on 4 vCPUs (AMD EPYC, Intel Xeon).", "r²SCAN relaxation, 127 runs (162 atoms): 104 to 951 s each on 16 vCPUs (AMD EPYC, Intel Xeon).", "HSE06 single point, 4 runs (162 atoms): 453 to 1,264 s each on 16 vCPUs (AMD EPYC, Intel Xeon)."]}